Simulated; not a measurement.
{"material": "amorphous Si₅₃Zn₃₁Zr₁₆ oxide", "family": "silicate glasses and oxynitrides", "design": {"base": "Si", "second": "Zr", "second_percent": 16, "third": "Zn", "third_percent": 31, "fourth": null, "fourth_percent": 0, "nitrogen": 0}, "nominal_atomic_percent": {"O": 62.83, "Si": 19.7, "Zn": 11.52, "Zr": 5.95}, "method": "One cell of this glass, which learned potentials quenched from the melt and DFT then relaxed. One cell's values scatter about the glass's. Springs kept the hot anions from pairing. So fast a quench leaves more disorder than a real glass has, and the composition may really crystallise or unmix. VASP then calculated the cells in r²SCAN+rVV10 at one k-point, without spin. A cell counts as relaxed if no force is over 0.15 eV/Å. A learned potential proposes how the ions follow a strain or a field, and directions in which it slides are pinned. That can leave one cell's modulus a fifth too high. The moduli are Voigt's averages, an upper bound. Neighbours are counted within 1.32 times the cation's usual distance to its three nearest anions, and their means are over the cations. The mean bond length averages each kind of bond's median. The formation energy is from the elements' crystals and molecules, whose runs had their own cutoff and k-meshes, with no correction. The electrons' responses are plain r²SCAN's. The spectrum is of independent electrons on a finer mesh, with the empty bands raised by HSE06's shift. Tauc's line is fitted where α is 30,000 to 200,000 per cm, and no gap is given where it ends well below the cells' lowest transitions. The index is at 633 nm, from ε∞ in a finite field, with that spectrum's dispersion.", "check_against_measurements": {"summary": "Against measurements on dense films and bulk glasses of oxides and oxynitrides, this method's mean error, and its root-mean-square error in a change, were: density 1% low and 5% (45 cases); Young's modulus 18% low and 21% (29 cases); index 1% high and 3% (34 cases); dielectric constant κ 3% low and 37% (76 cases); Tauc gap 13% low and 23% (31 cases, and 1 with no value). Over amorphous materials of all sorts, they were 1% high and 2% for 50 bond lengths, and 1% high and 13% for 53 coordination numbers. No formation energy or thermal conductivity was compared.", "properties": {"density": {"bar": "met", "least_change_taken_as_resolved": "12%"}, "Young's modulus": {"bar": "missed, with an error in a change of 21% (23% among films), against a bar of 11% and 64% for predicting no change", "least_change_taken_as_resolved": "26%"}, "refractive index": {"bar": "missed, with an error in a change of 4.1% among films, against a bar of 3.5% and 19% for predicting no change", "least_change_taken_as_resolved": "7%"}, "dielectric constant κ": {"bar": "missed, with an error in a change of 37% (45% among films), against a bar of 15% and 90% for predicting no change", "least_change_taken_as_resolved": "57%"}, "Tauc gap": {"bar": "missed, with an error in a change of 23%, against a bar of 9% and 39% for predicting no change", "least_change_taken_as_resolved": "26%"}, "mean bond length": {"bar": "missed, with an error in a change of 2.7% among films, against a bar of 2% and 22% for predicting no change", "least_change_taken_as_resolved": "4%"}, "mean coordination number": {"bar": "missed, with an error in a change of 13% (15% among films), against a bar of 10% and 69% for predicting no change", "least_change_taken_as_resolved": "17%"}}}, "atoms_in_the_cell": {"O": 63, "Si": 20, "Zn": 11, "Zr": 6}, "density_g_per_cm3": 3.569, "youngs_modulus_gpa": 77.293, "mean_coordination": 4.351, "mean_bond_length_angstrom": 1.838, "formation_energy_ev_per_atom": -2.773, "static_dielectric_constant": 7.895, "refractive_index": 1.701, "tauc_gap_ev": 5.652, "bulk_modulus_gpa": 62.509, "shear_modulus_gpa": 29.868, "electronic_dielectric_constant": 2.838, "hse06_gap_between_levels_at_gamma_ev": 5.46, "failures": [], "structure_from_the_learned_potential": {"cubic_cell_side_angstrom": 11.045, "positions_angstrom": {"O": [[9.039, 9.719, 3.8], [0.718, 10.557, 4.201], [0.811, 1.232, 2.063], [5.251, 4.576, 2.693], [6.482, 10.565, 8.085], [9.375, 4.231, 4.167], [4.691, 7.006, 4.748], [10.361, 3.6, 1.896], [10.36, 8.472, 10.039], [4.724, 7.144, 8.667], [7.211, 8.499, 5.203], [6.524, 2.21, 7.046], [7.816, 1.712, 9.364], [5.843, 3.434, 0.316], [3.082, 4.108, 4.09], [9.324, 6.952, 5.75], [9.378, 6.822, 0.815], [8.981, 10.681, 9.922], [5.18, 10.332, 2.921], [2.505, 1.522, 10.007], [7.018, 3.668, 4.789], [7.792, 4.408, 8.519], [10.226, 6.738, 3.296], [5.334, 8.353, 11.0], [3.244, 4.745, 10.415], [9.692, 6.138, 9.231], [4.82, 2.809, 8.944], [7.153, 8.263, 1.71], [10.431, 3.832, 8.323], [1.008, 5.776, 0.527], [2.957, 9.097, 4.201], [7.553, 6.181, 3.989], [0.546, 10.798, 10.545], [6.793, 6.126, 6.496], [9.182, 4.014, 10.666], [7.305, 0.129, 5.309], [1.087, 8.829, 2.336], [3.152, 6.293, 1.731], [7.73, 7.683, 10.161], [0.593, 5.573, 5.358], [4.723, 9.358, 6.513], [6.336, 5.938, 0.615], [4.248, 3.22, 6.275], [5.894, 1.837, 3.291], [0.623, 8.102, 4.958], [4.159, 9.739, 9.076], [0.264, 2.468, 10.744], [0.233, 1.257, 8.481], [3.484, 1.151, 3.903], [4.268, 0.75, 7.373], [7.692, 4.241, 2.171], [2.814, 7.729, 10.295], [9.039, 1.58, 0.702], [4.0, 1.406, 1.458], [0.69, 3.04, 4.082], [9.011, 10.03, 6.633], [9.463, 1.983, 6.762], [9.799, 9.837, 1.205], [9.439, 1.651, 3.54], [6.742, 0.329, 0.358], [2.571, 3.621, 1.344], [1.126, 2.9, 6.729], [3.073, 5.631, 7.091]], "Si": [[7.724, 6.93, 5.443], [10.225, 9.94, 10.676], [9.282, 4.588, 9.129], [7.851, 4.619, 3.741], [4.925, 10.363, 7.783], [1.377, 9.099, 3.925], [4.696, 0.861, 2.847], [10.259, 3.067, 3.489], [10.721, 6.791, 4.852], [10.821, 2.475, 7.49], [4.904, 2.24, 7.379], [9.974, 2.885, 0.458], [6.242, 4.542, 1.441], [0.931, 1.217, 9.933], [8.266, 9.835, 5.226], [9.308, 7.259, 10.314], [6.686, 7.482, 0.348], [4.246, 8.264, 9.739], [8.056, 0.782, 10.662], [2.472, 5.168, 0.772]], "Zn": [[4.969, 3.292, 4.38], [1.924, 7.799, 0.98], [7.18, 4.126, 6.716], [10.589, 5.675, 1.736], [9.074, 8.14, 2.352], [3.102, 5.979, 8.96], [7.555, 1.688, 4.222], [3.97, 5.837, 3.398], [4.831, 6.589, 6.761], [6.666, 3.257, 9.582], [6.27, 9.927, 1.357]], "Zr": [[2.208, 2.336, 2.917], [8.017, 0.617, 7.428], [2.102, 4.365, 5.866], [10.53, 10.998, 2.762], [4.818, 8.961, 4.62], [3.849, 2.686, 10.844]]}}, "structure_relaxed_by_dft": {"cubic_cell_side_angstrom": 10.969, "positions_angstrom": {"O": [[9.007, 9.617, 3.793], [0.736, 10.519, 4.279], [0.811, 1.217, 2.055], [5.223, 4.575, 2.661], [6.423, 10.504, 8.049], [9.325, 4.194, 4.154], [4.691, 6.965, 4.717], [10.32, 3.563, 1.901], [10.32, 8.403, 9.971], [4.667, 7.125, 8.629], [7.156, 8.44, 5.192], [6.48, 2.18, 6.978], [7.797, 1.738, 9.281], [5.798, 3.365, 0.321], [3.057, 4.082, 4.034], [9.267, 6.908, 5.737], [9.28, 6.744, 0.801], [8.908, 10.603, 9.827], [5.173, 10.254, 2.881], [2.498, 1.492, 9.865], [6.973, 3.642, 4.741], [7.739, 4.398, 8.449], [10.185, 6.696, 3.286], [5.28, 8.309, 10.944], [3.222, 4.737, 10.345], [9.647, 6.101, 9.135], [4.777, 2.816, 8.865], [7.086, 8.177, 1.709], [10.368, 3.789, 8.235], [0.971, 5.762, 0.505], [2.977, 9.032, 4.127], [7.513, 6.155, 3.956], [0.547, 10.716, 10.503], [6.738, 6.074, 6.469], [9.135, 3.993, 10.594], [7.243, 0.108, 5.276], [1.005, 8.877, 2.368], [3.084, 6.291, 1.746], [7.679, 7.668, 10.063], [0.575, 5.488, 5.35], [4.675, 9.271, 6.489], [6.291, 5.869, 0.533], [4.221, 3.229, 6.208], [5.901, 1.839, 3.202], [0.67, 8.022, 4.978], [4.089, 9.72, 9.044], [0.287, 2.453, 10.662], [0.151, 1.199, 8.423], [3.509, 1.143, 3.91], [4.209, 0.755, 7.295], [7.665, 4.22, 2.13], [2.74, 7.72, 10.256], [8.976, 1.562, 0.699], [3.942, 1.389, 1.446], [0.703, 2.991, 4.098], [8.969, 9.946, 6.621], [9.387, 1.981, 6.634], [9.677, 9.753, 1.191], [9.39, 1.598, 3.514], [6.651, 0.344, 0.303], [2.543, 3.604, 1.334], [1.165, 2.803, 6.7], [3.029, 5.615, 7.033]], "Si": [[7.669, 6.875, 5.426], [10.142, 9.867, 10.603], [9.233, 4.553, 9.052], [7.812, 4.593, 3.703], [4.863, 10.303, 7.738], [1.387, 9.065, 3.972], [4.69, 0.856, 2.814], [10.202, 3.013, 3.491], [10.664, 6.732, 4.85], [10.741, 2.425, 7.404], [4.862, 2.235, 7.31], [9.922, 2.859, 0.462], [6.208, 4.503, 1.409], [0.922, 1.191, 9.844], [8.227, 9.755, 5.21], [9.247, 7.205, 10.227], [6.638, 7.423, 0.325], [4.174, 8.241, 9.699], [7.994, 0.789, 10.575], [2.436, 5.157, 0.772]], "Zn": [[4.961, 3.287, 4.325], [1.829, 7.796, 1.001], [7.158, 4.073, 6.654], [10.497, 5.611, 1.738], [8.987, 8.059, 2.352], [3.04, 5.958, 8.889], [7.526, 1.658, 4.187], [3.929, 5.82, 3.388], [4.785, 6.569, 6.726], [6.615, 3.264, 9.515], [6.221, 9.848, 1.296]], "Zr": [[2.215, 2.312, 2.916], [7.977, 0.609, 7.401], [2.103, 4.298, 5.834], [10.516, 10.851, 2.756], [4.844, 8.914, 4.587], [3.8, 2.674, 10.753]]}}, "run_times": ["melt and quench on the learned potential PET-MAD-S 1.6 (with VASP's single points, to correct its pressure), 6 runs (100 to 102 atoms): 3,096 to 11,561 s each on 4 vCPUs (AMD EPYC, Intel Xeon).", "r²SCAN+rVV10 relaxation in VASP, 6 runs (100 to 102 atoms): 821 to 1,945 s each on 16 vCPUs (AMD EPYC, Intel Xeon).", "r²SCAN response to a field in VASP, 4 runs (100 to 102 atoms): 1,088 to 3,274 s each on 16 vCPUs (AMD EPYC, Intel Xeon).", "r²SCAN response to a field in VASP (again, by damped steps, as the Born charges had missed their sum rule) (102 atoms): 3,905 s on 16 vCPUs (AMD EPYC).", "r²SCAN+rVV10 force constants in VASP, 4 runs (100 to 102 atoms): 1,039 to 1,553 s each on 16 vCPUs (AMD EPYC).", "r²SCAN+rVV10 elastic constants in VASP, 6 runs (100 to 102 atoms): 1,652 to 3,246 s each on 16 vCPUs (AMD EPYC, Intel Xeon).", "HSE06 levels in VASP, 4 runs (100 to 102 atoms): 237 to 284 s each on 16 vCPUs (AMD EPYC, Intel Xeon).", "r²SCAN optical spectrum in VASP, 4 runs (100 to 102 atoms): 451 to 1,271 s each on 16 vCPUs (AMD EPYC, Intel Xeon)."]}